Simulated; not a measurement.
{"formula": "CuScOS", "space_group": "P4/nmm", "property": "spin–orbit splittings at the band edges", "method": {"name": "r²SCAN with spin–orbit coupling", "program": "dft", "known_error": "In our tests on 11 semiconductors with no atom heavier than tellurium, r²SCAN's split-off energies were typically 5% under the measured ones (in Carrier and Wei, arXiv:cond-mat/0403409), while its gaps are usually too narrow, and its spin splittings have had only one test against measurement (Sakano et al., arXiv:1205.3005)."}, "notes": ["The bands, and so the gap, were made self-consistent with spin–orbit coupling, with no atom moved.", "The crystal has an inversion, which with time reversal keeps every level twofold, so no band's spins are split.", "Coordinates of k are in the reciprocal axes of the conventional cell.", "The remaining notes are on the crystal's structure and ground state.", "r²SCAN puts Cu's and Ag's filled d levels too high, so such a compound's gap is typically 0.6 to 1.1 eV too narrow, and can close."], "structure": {"origin_choice": 2, "cell": {"a": 3.625, "c": 8.269}, "sites": [["Cu", "2a", 0.75, 0.25, 0], ["Sc", "2c", 0.25, 0.25, 0.3764], ["O", "2b", 0.75, 0.25, 0.5], ["S", "2c", 0.25, 0.25, 0.8123]], "relaxed_in": "r²SCAN", "starting_structure": "a calculated one from the Open Quantum Materials Database"}, "values": {"r²SCAN_gap_without_the_coupling_eV": 1.83, "r²SCAN_gap_with_the_coupling_eV": 1.82, "valence_top_at": "Γ", "conduction_bottom_at": "near k = (0.39, 0.39, 0)", "valence_spin_splitting_meV": 0, "valence_spin_splitting_coefficient_α_eV_Å": 0, "conduction_spin_splitting_meV": 0, "conduction_spin_splitting_coefficient_α_eV_Å": 0}, "ground_state": {"method": "r²SCAN", "program": "dft", "energy_above_hull_meV_per_atom": 82, "magnetic_order": "none"}, "notes_on_the_results": {"notes": ["Without the coupling, neither edge is a threefold level that lies clear of the other bands, so no split-off energy is given."]}, "run_times": {"this_property": ["r²SCAN+SOC single point with band energies (8 atoms, 100 k-points, with a search for the band edges over many further k-points): 7 s on 16 vCPUs (Intel Xeon)."]}}